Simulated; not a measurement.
{"formula": "La6RhPd5", "space_group": "Immm", "property": "optical response and colour of a metal", "method": {"name": "r²SCAN", "program": "dft", "known_error": "In our tests on 21 metals, its reflectance near 633 nm missed the measured one by 4 percentage points in the median, but by 19 to 28 in copper, TiN and AuAl₂, and in an earlier test by 38 in VN."}, "notes": ["The spectrum is that of independent particles, without local fields or spin–orbit coupling. The free electrons' damping isn't calculated, but taken as 0.1 eV. The transitions between bands are smeared by 0.1 eV, and their lifetimes, which would smooth peaks and dips, are left out.", "A reflectance is a flat surface's at normal incidence, and the colour is that of its mirror reflection in daylight. They and ε are means over polarisations. The film is free-standing and has that mean ε, and the sunlight is AM1.5G. The sphere is far smaller than the wavelength, and a value for a range is a mean over photon energy.", "r²SCAN misplaces the f levels of La, so the transitions from or to them are unreliable.", "The lowest plasmon is taken as the first energy at which ε₁ rises through zero with an ε₂ under 2, or under 5 if that zero is sharp. The strongest peak of energy loss can lie far higher. Over 8 eV ε₁ often grazes zero, so the plasmon can be many eV wide, and another zero could have counted. Its energy hasn't been tested against measurement."], "values": {"unscreened_plasma_energy_of_free_electrons_eV": 4.82, "least_unscreened_plasma_energy_over_polarisations_eV": 4.51, "polarisation_of_plasmon_and_onset": "along b", "lowest_plasmon_eV": 10.78, "interband_onset_eV": null, "reflectance_percent": {"450 nm": 50, "550 nm": 54, "633 nm": 51, "650 nm": 50}, "permittivity_at_633_nm": {"ε1": 4.4, "ε2": 20}, "interband_ε2": {"0.5 eV": 18, "0.75 eV": 6.6, "1 eV": 4.8, "1.25 eV": 9.2, "1.5 eV": 16, "2 eV": 20, "3 eV": 9.7, "5 eV": 10}, "colour_CIELAB": {"L*": 78, "a*": -5, "b*": 4, "C*": 7}, "sunlight_absorbed_by_an_opaque_piece_percent": 45, "daylight_through_a_10_nm_film_percent": 22, "width_of_hyperbolic_range_eV": 0.0, "absorption_of_a_small_sphere_in_water_um2_per_um3": {"400 to 700 nm": 18, "700 to 1350 nm": 8.3}, "mean_interband_ε2_from_800_to_2500_nm": 9.3}, "structure": {"cell": {"a": 5.152, "b": 7.308, "c": 15.523}, "sites": [["La", "4g", 0, 0.2413, 0], ["La", "8l", 0, 0.2543, 0.3378], ["Rh", "2b", 0, 0.5, 0.5], ["Pd", "2c", 0.5, 0.5, 0], ["Pd", "4i", 0, 0, 0.1774], ["Pd", "4j", 0.5, 0, 0.3317]], "relaxed_in": "r²SCAN", "starting_structure": "a calculated one from the Alexandria database"}, "ground_state": {"method": "r²SCAN", "program": "dft", "energy_above_hull_meV_per_atom": 78, "magnetic_order": "none"}, "notes_on_the_results": {"notes": ["The free electrons' plasma energy is 4.82 eV (4.9 along a, 5.1 along b and 4.5 along c). The plasmon is given for light polarised along b, where the crystal conducts best. That polarisation's ε₁ first rises through zero at 1.17 eV, but with an ε₂ of 8.7 that is too damped to count as a plasmon. The lowest zero that is sharp, or has little loss, is the plasmon at 10.78 eV.", "Up to 8 eV, the mean ε₂ of the transitions between bands has a local peak of 21 at 2.2 eV. For light polarised along b, the ε₂ of the transitions between bands is already over 1 at 0.3 eV, the lowest energy that is looked at, so no onset is given. A clear window, in which it stays under 1 just above the plasmon, is looked for only where the plasmon lies under 5 eV.", "Between 0.5 and 5 eV, a small sphere of it in water absorbs with its most prominent peak at 1.10 eV, where its cross-section for each volume is 16 μm² per μm³ and ε is −3.6 + 6.7i for the polarisation that absorbs most. By 5 eV that cross-section has risen further, to 52. The sphere's plasmon needs ε₁ near −3.5 and a small ε₂.", "From 3.09 eV to 3.16 eV, ε₁ is negative for one polarisation and positive for another. But to count as hyperbolic it has to be larger in size than ε₂ in both, and no such range is 0.05 eV wide. Within that stretch it comes nearest at 3.12 eV, where ε is −0.18 + 10i along a, 0.12 + 9.6i along b and 0.18 + 9.3i along c."]}, "run_times": {"this_property": ["r²SCAN single point with independent-particle optics (12 atoms, 192 k-points, 96-point k-mesh for the optics, 273 bands, k·p interpolation between the k-points): 5.6 min on 4 vCPUs (Intel Xeon)."]}}